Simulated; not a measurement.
{"formula": "K2MgV3F12", "space_group": "C2/m", "property": "relaxed structure and formation energy", "method": {"name": "r²SCAN+U (U = 1 eV on V)", "program": "dft", "known_error": "On oxides and halides with a U in our tests, it missed measured formation enthalpies by 0.03 eV per atom and volumes by 1% on average. Its competing phases and elements may have used any of our builds. Put on one zero, their energies agreed within 0.13 meV per atom in nine of ten, but about one magnetic run in fifty ended in another state."}, "notes": ["The hull is built from a list of measured and predicted phases of these elements, in the same method. Most of those were relaxed by a learned potential and then loosely by DFT, which in a few left the potential's cell as it was.", "The energies of the metals with a U, and of O₂, F₂ and Cl₂, each have a shift that is fitted to measured formation enthalpies.", "In our tests on fluorides of Cr and Co, the method favoured the metal's higher valence by about 0.2 eV per metal atom, which bears on the energy above the hull.", "The states at the Fermi level are averaged over about 0.1 eV.", "A label such as V1 counts that element's sites, in the structure's order.", "The formation energy is relative to bcc K, hcp Mg, V's fitted energy and F₂'s fitted energy.", "Our list of phases has no other structure of this formula, so none was compared.", "r²SCAN+U can choose the wrong magnetic order, or give one to a crystal that really has none.", "With a U, an order of the d orbitals can distort a crystal far more than it really does."], "caution": "Some of these results are doubtful; see the notes after them.", "structure": {"cell": {"a": 12.634, "b": 7.34, "c": 7.339, "beta": 124.43}, "sites": [["K", "4i", 0.3344, 0, 0.671], ["Mg", "2a", 0, 0, 0], ["V", "2c", 0, 0, 0.5], ["V", "4e", 0.25, 0.25, 0], ["F", "4i", 0.0627, 0, 0.3164], ["F", "4i", 0.3199, 0, 0.0666], ["F", "8j", 0.1258, 0.1947, 0.0756], ["F", "8j", 0.1292, 0.1863, 0.6759]], "relaxed_in": "r²SCAN+U (U = 1 eV on V)", "before_relaxation": {"source": "a calculated one from the Alexandria database", "space_group": "R-3m", "cell": {"a": 7.458, "c": 18.227}, "sites": [["K", "6c", 0, 0, 0.3404], ["Mg", "3a", 0, 0, 0], ["V", "9d", 0.5, 0, 0.5], ["F", "18h", 0.1274, 0.8726, 0.1939], ["F", "18h", 0.1301, 0.8699, 0.9402]]}}, "values": {"formation_energy_eV_per_atom": -3.263, "energy_above_hull_meV_per_atom": 26, "band_gap_eV": 0.0, "states_at_fermi_level_per_eV_per_atom": 0.26, "unenhanced_sommerfeld_coefficient_mJ_per_K2_per_mol_of_atoms": 0.62, "density_g_per_cm3": 2.86, "volume_Å3_per_atom": 15.59, "magnetic_order": "ferromagnetic", "kind_of_order_is_decided_in_this_method": false, "net_moment_μB_per_formula_unit": 7.0, "dimensions_of_bonding": 3, "is_polar": false, "nearest_neighbours_Å": {"V–F": 1.91, "Mg–F": 1.97, "K–F": 2.77}, "neighbours": {"K": "6 F at 2.77 to 3.01 Å", "Mg": "6 F (4 at 1.97 and 2 at 1.98 Å) [MgF₆ octahedron, angles 87 to 93°]", "V1": "6 F (2 at 1.91 and 4 at 1.95 Å) [VF₆ octahedron, angles 87 to 93°]", "V2": "6 F (2 at 1.97, 2 at 1.98 and 2 at 2.03 Å) [VF₆ octahedron, angles 85 to 95°]", "F1 and F3": "1 V at 1.91 to 1.98 Å, 1 Mg at 1.97 to 1.98 Å and 1 K at 2.77 to 2.91 Å", "F2 and F4": "2 V at 1.95 to 2.03 Å (137° apart) and 1 K at 2.95 to 3.01 Å"}, "shortest_distances_of_other_pairs_Å": {"K–V": 3.64, "Mg–V": 3.65, "V–V": 3.67}, "lowest_mixture_of_other_formulas": [{"formula": "KV2F6", "space_group": "P-1", "share_of_atoms": 0.5, "formation_energy_eV_per_atom": -3.149, "structure_is_from": "our own calculations"}, {"formula": "KVF4", "space_group": "Pnma", "share_of_atoms": 0.333, "formation_energy_eV_per_atom": -3.221, "structure_is_from": "the Materials Project"}, {"formula": "MgF2", "space_group": "P4_2/mnm", "share_of_atoms": 0.167, "formation_energy_eV_per_atom": -3.849, "structure_is_from": "the Materials Project"}], "energy_above_that_mixture_meV_per_atom": 26}, "notes_on_the_results": {"notes": ["DFT reaches this structure both by itself and after a learned potential has taken the relaxation's first steps. No distortion of lower symmetry was looked for, except any that an order of spins or orbitals brings, so the crystal may be unstable against one.", "The crystal's relaxation began in space group R-3m with 18 atoms in the primitive cell, and didn't keep that symmetry.", "Through its 6 F, Mg shares corners with 6 V. Through its 6 F, each V shares corners with 2 Mg and 4 V (V–F–V 137°). That count leaves out K.", "The magnetic order is undecided, since the lowest states are too close to rank with confidence.", "Occupations of the d shells' natural orbitals, out of 1 for each spin, with U = 1 eV on V: V2, majority 0.99 × 2, 0.55, 0.17, 0.14 and minority 0.14, 0.13, 0.06, 0.05 × 2; V1, majority 0.99 × 2, 0.21, 0.19, 0.14 and minority 0.18, 0.17, 0.09, 0.07, 0.06.", "The electrons with a U may settle in several states, and this is the lowest that a search found in this cell. The orbitals with a U have less symmetry than the starting structure, and the atoms were free to follow.", "Any gap is under 0.05 eV. Its Fermi level lies about 0.2 eV above a gap of about 0.4 eV, with 1 electron between them for every 18 atoms, and about 0.3 eV below a gap of about 1.2 eV, with 2 holes between them for every 18 atoms.", "The crystal comes out as a metal with its U, which suits insulators: a U favours moments, and an order of charges or orbitals that would open a gap can be missed."]}, "run_times": {"relaxation_and_ground_state": ["The learned potential PET-OMat, first guess at the structure, which DFT may not use (18 atoms): 12 s on 4 vCPUs (AMD EPYC).", "r²SCAN+U single point, 13 runs (18 atoms): from 12 s (3×3×3 k-mesh, spin-polarised) to 99 s (36 k-points, spin-polarised) on 4 vCPUs (Intel Xeon), summing to 8.7 min.", "r²SCAN+U single point, 24 runs (spin-polarised): from 7 s (18 atoms, 98 k-points, light settings) to 4.1 min (36 atoms, 36 k-points, light settings) on 16 vCPUs, summing to 21 min.", "r²SCAN+U search for the lowest filling of the orbitals, 4 runs (18 atoms, 2×2×2 k-mesh, spin-polarised, light settings): 35 s to 8.5 min each on 4 vCPUs (Intel Xeon), summing to 18 min.", "r²SCAN+U relaxation, 14 runs (spin-polarised): from 12 s (18 atoms, 200 k-points, 2 steps) to 29 min (72 atoms, 45 k-points, 11 steps) on 16 vCPUs, summing to 50 min.", "r²SCAN+U single point, 2 runs (spin-polarised, light settings): 42 s (18 atoms, 4×4×4 k-mesh) and 88 s (36 atoms, 32 k-points) on 16 vCPUs (Intel Xeon).", "r²SCAN+U single point with band energies, 2 runs (18 atoms, 400 k-points, spin-polarised): 19 s (bands at 27 k-points) and 30 s (bands at 239 k-points) on 16 vCPUs (AMD EPYC).", "Together these used 22 vCPU-hours."]}}